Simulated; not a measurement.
{"material": "HfO2 with La on 3.12% of the cation sites, Y on 3.12% of the cation sites and compensating vacancies on 1.56% of the O sites, stress-free", "series": ["HfO2 with 1 La on cation sites, 1 X on cation sites and 1 anion vacancy, in a cell of 32 formula units, stress-free: the element X changes", "Fluorite oxides with 1 La on cation sites, 1 Y on cation sites and 1 anion vacancy, in a cell of 32 formula units, stress-free: the host changes", "HfO2 with n La on cation sites, n Y on cation sites and n anion vacancies, in a cell of 32 formula units, stress-free: the number n changes"], "method": "Plane-wave PAW DFT in our DFT code, with static nuclei, in a neutral periodic cell of 32 formula units, Hf30LaYO63. Structures were searched with the learned potential PET-MAD, which also proposed the steps, and relaxed on r²SCAN+rVV10's forces at the k-point (¼, ¼, ¼). Values in r²SCAN, PBEsol and LDA are each relaxed again in that functional, on its own lattice, and HSE06's are single points on the r²SCAN+rVV10 structures. Energies, gaps and charges are taken on four k-points that include Γ, after a search for lower electronic states, which also tries spin in the main method, and in the others if the gap is narrow. A gap is between the last filled and the first empty level there, a defect's included. The smooth cutoff is centred at 570 eV, or 510 eV in HSE06. The cell's edges are free and its angles held. The polar phase's long axis is a, its polar and spacer layers alternate along b, and its polar axis is c. Space groups are those of the pure oxides. The starting state was tested for a plateau by relaxing its atoms further, towards 0.001 eV/Å, and then its cell if they moved, and any fall of over 0.5 meV per formula unit was kept. The reversed states and any minimum on a route weren't tested so. The cations are in one fixed quasi-random arrangement. Coordinations are Hoppe's effective ones, with their weighted bond lengths. The dopants' and vacancies' sites aren't searched again in the reversed state, so it can differ in energy. Uniform reversal is a climbing elastic band on which the rows of anions along c are held in step, as is the ions' net shift along a and b. The atoms are otherwise free. A barrier is its top over the starting state. That top wasn't tested for a second unstable direction, so a lower way may lie beside it. The polarisation is half the charge that a reversal moves along c, by Berry phases. Those phases, and the images' and the reversed state's energies, are at (¼, ¼, ¼). The steepest slope is the field along c at which the band's own path would run downhill throughout. Nothing is relaxed in a field, so it only estimates the intrinsic coercive field. Real films switch by nuclei and moving walls, at lower fields. The free path holds no atoms, and its barrier depends on the cell's size. It was searched with PET-MAD, on which its way between the saddles rests. The other methods have only the saddle that is highest in the main one.", "known_errors": ["The checks against measurements give mean differences, for r²SCAN+rVV10 unless another method is named. Our marks were set beforehand. A value's is in brackets, and changes between compositions or stresses have to be within 50% of their size, with 80% going the right way.", "The polarisation by the tetragonal route, against spontaneous ones inferred from Y-doped HfO2 films: 12% off on 3 values (mark 20%). This met our marks.", "That polarisation, against √3 times the remanent one of (111) HfO2 films with Ce, Y or Zr: 2.1 times as large on 5 values (mark 20%); the changes are 46% off; 2 of 2 go the right way. This missed our marks. A remanent value counts only the part of a film that is polar and switches.", "The steepest slope of a uniform reversal's energy against its polarisation, on the route where it's least, against the coercive fields along c of (111) HfO2 films with Ce, Y or Zr: 7.7 times as large on 5 values (mark 50%). This missed our marks. Films switch by nuclei and moving walls.", "Barriers have no measured values. Other dopants weren't checked, nor the effects of vacancies or strain.", "VASP's r²SCAN+rVV10 differs by 4% on 22 barriers (of 74 meV per formula unit on average).", "In undoped crystals, on 24 barriers (of 106 meV per formula unit on average), the differences from the RPA are 5% for r²SCAN+rVV10, 7% for r²SCAN, 5% for PBEsol, 9% for LDA and 12% for HSE06.", "The free path is searched twice, the second time harder, and the lower sound one is kept. ", "Our DFT code warns that the Berry phases' mesh is coarse, but 2×2×4 k-points changed 15 polarisations by 0.3% at most.", "Another quasi-random arrangement of the dopants changed 48 uniform barriers by 11% on average, and 37 meV per formula unit at most."], "doubts": ["Some of these results are doubtful; see the notes after them."], "starting_state": {"r²SCAN+rVV10": {"a_b_c_A": [5.251, 5.034, 5.077], "volume_per_cation_site_A3": 33.55, "by_element": {"La": {"coordination": 6.3, "bond_A": 2.398, "bader_charge_e": 2.12}, "Hf": {"coordination": 6.7, "bond_A": 2.129, "bader_charge_e": 2.73}, "Y": {"coordination": 6.8, "bond_A": 2.263, "bader_charge_e": 2.25}, "O": {"coordination": 3.4, "bond_A": 2.134, "bader_charge_e": -1.37}}, "mean_anion_shifts_from_fluorite_A": {"tetragonal_along_a": 0.344, "polar_along_c": 0.281, "antipolar_along_c": 0.283}}, "gap_eV": {"r²SCAN+rVV10": 3.96, "HSE06": 5.03}}, "uniform_reversal": {"by the tetragonal structure": {"motion": "The threefold oxygens go back through their fluorite sites, and the same layers end polar.", "barrier_meV_per_formula_unit": {"r²SCAN+rVV10": 69.5, "r²SCAN": 65.8, "PBEsol": 63.1, "LDA": 63.8, "HSE06": 59.9}, "polarisation_uC_per_cm2": {"r²SCAN+rVV10": 48.7, "r²SCAN": 47.0, "PBEsol": 49.0, "LDA": 51.2}, "steepest_slope_as_a_field_there_and_back_MV_per_cm": {"r²SCAN+rVV10": [17.0, 13.2], "r²SCAN": [16.4, 12.8], "PBEsol": [16.3, 12.6], "LDA": [17.4, 12.8]}, "reversed_state's_energy_meV_per_formula_unit": {"r²SCAN+rVV10": 32.8, "r²SCAN": 30.3, "PBEsol": 27.7, "LDA": 30.2}, "r²SCAN+rVV10": {"tetragonal_minimum": "a distorted one, in which only 27% of the Hf and Zr that could have eight bonds keep them", "anions'_mean_travel_against_the_cations_A": 0.533, "effective_charge_of_an_anion_over_that_travel_e": -1.95, "images": {"charge_switched_uC_per_cm2": [0.0, 4.4, 10.1, 17.7, 26.7, 39.0, 48.9, 56.0, 65.4, 76.0, 82.1, 90.5, 97.4], "energy_meV_per_formula_unit": [0.0, 13.6, 31.3, 51.1, 60.6, 45.2, 26.8, 38.6, 58.2, 69.3, 62.5, 47.0, 32.8], "largest_force_left_eV_per_A": 0.05}}, "top": {"r²SCAN+rVV10": {"a_b_c_A": [5.213, 5.085, 5.102], "volume_per_cation_site_A3": 33.81, "by_element": {"La": {"coordination": 6.6, "bond_A": 2.407, "bader_charge_e": 2.15}, "Hf": {"coordination": 6.4, "bond_A": 2.121, "bader_charge_e": 2.73}, "Y": {"coordination": 6.7, "bond_A": 2.268, "bader_charge_e": 2.25}, "O": {"coordination": 3.2, "bond_A": 2.13, "bader_charge_e": -1.37}}, "mean_anion_shifts_from_fluorite_A": {"tetragonal_along_a": 0.287, "polar_along_c": -0.128, "antipolar_along_c": -0.111}}, "gap_eV": {"r²SCAN+rVV10": 4.44, "HSE06": 5.57}}}, "with the layers changing roles": {"motion": "The spacer layers turn polar as the polar ones turn into spacers. Halfway is the Pbcn structure, or the tetragonal one where the antipolar shift vanishes.", "barrier_meV_per_formula_unit": {"r²SCAN+rVV10": 93.8, "r²SCAN": 66.1, "PBEsol": 89.9, "LDA": 133.2, "HSE06": 52.8}, "HSE06_along_the_band": {"about": "The r²SCAN+rVV10 top is image 8, where the start is 0. HSE06 was run on each inner image whose r²SCAN+rVV10 energy over the start is positive and exceeds 80% of HSE06's at that top, and its highest counts as its top. Its own path wasn't relaxed.", "energy_by_image_meV_per_formula_unit": {"2": 32.5, "3": 48.7, "4": 44.8, "5": 30.6, "6": 19.7, "7": 31.7, "8": 48.8, "9": 52.8, "10": 41.2}}, "another_way": "In r²SCAN+rVV10 this band keeps an antipolar shift halfway, as the Pbcn structure does. A second band to the same state, begun by the tetragonal structure, has a barrier of 72.2 meV per formula unit. So this route's other values aren't for the lowest way to that state.", "polarisation_uC_per_cm2": {"r²SCAN+rVV10": 48.3, "r²SCAN": 46.4, "PBEsol": 48.6, "LDA": 51.2}, "steepest_slope_as_a_field_there_and_back_MV_per_cm": {"r²SCAN+rVV10": [17.3, 15.2], "r²SCAN": [13.8, 12.1], "PBEsol": [16.4, 14.3], "LDA": [21.5, 16.7]}, "reversed_state's_energy_meV_per_formula_unit": {"r²SCAN+rVV10": 19.0, "r²SCAN": 16.4, "PBEsol": 17.8, "LDA": 20.9}, "antipolar_shift_near_halfway_A": {"r²SCAN+rVV10": 0.39, "r²SCAN": 0.4, "PBEsol": 0.39, "LDA": 0.35}, "r²SCAN+rVV10": {"anions'_mean_travel_against_the_cations_A": 0.53, "effective_charge_of_an_anion_over_that_travel_e": -1.94, "images": {"charge_switched_uC_per_cm2": [0.0, 10.1, 20.8, 30.7, 39.5, 45.7, 49.7, 53.2, 60.2, 67.9, 77.2, 87.3, 96.7], "energy_meV_per_formula_unit": [0.0, 15.7, 52.9, 81.6, 90.3, 86.7, 84.2, 87.9, 93.8, 87.6, 64.7, 33.3, 19.0], "largest_force_left_eV_per_A": 0.03}}, "top": {"r²SCAN+rVV10": {"a_b_c_A": [5.515, 5.024, 5.156], "volume_per_cation_site_A3": 35.71, "by_element": {"La": {"coordination": 5.8, "bond_A": 2.383, "bader_charge_e": 2.14}, "Hf": {"coordination": 5.7, "bond_A": 2.083, "bader_charge_e": 2.73}, "Y": {"coordination": 6.0, "bond_A": 2.243, "bader_charge_e": 2.26}, "O": {"coordination": 2.9, "bond_A": 2.09, "bader_charge_e": -1.37}}, "mean_anion_shifts_from_fluorite_A": {"tetragonal_along_a": 0.474, "polar_along_c": -0.055, "antipolar_along_c": 0.316}}, "gap_eV": {"r²SCAN+rVV10": 4.05, "HSE06": 5.12}}}, "across the cation planes": {"motion": "The threefold oxygens go on through a plane of cations, by the Pbcm structure. That moves charge the opposite way to the other two routes.", "barrier_meV_per_formula_unit": {"r²SCAN+rVV10": 154.3, "r²SCAN": 165.4, "PBEsol": 154.9, "LDA": 152.5, "HSE06": 181.3}, "polarisation_uC_per_cm2": {"r²SCAN+rVV10": 66.2, "r²SCAN": 67.6, "PBEsol": 66.4, "LDA": 66.0}, "steepest_slope_as_a_field_there_and_back_MV_per_cm": {"r²SCAN+rVV10": [17.9, 18.0], "r²SCAN": [18.8, 18.7], "PBEsol": [18.4, 18.5], "LDA": [18.9, 19.0]}, "reversed_state's_energy_meV_per_formula_unit": {"r²SCAN+rVV10": -3.6, "r²SCAN": -3.9, "PBEsol": -3.3, "LDA": -3.1}, "r²SCAN+rVV10": {"anions'_mean_travel_against_the_cations_A": 0.689, "effective_charge_of_an_anion_over_that_travel_e": -2.05, "images": {"charge_switched_uC_per_cm2": [0.0, 7.4, 17.7, 31.4, 47.9, 66.3, 85.2, 102.0, 115.3, 125.2, 132.5], "energy_meV_per_formula_unit": [0.0, 9.2, 41.3, 91.3, 136.1, 154.1, 133.7, 87.1, 41.1, 6.2, -3.6], "largest_force_left_eV_per_A": 0.04}}, "top": {"r²SCAN+rVV10": {"a_b_c_A": [5.282, 4.985, 4.994], "volume_per_cation_site_A3": 32.87, "by_element": {"La": {"coordination": 6.4, "bond_A": 2.424, "bader_charge_e": 2.12}, "Hf": {"coordination": 6.1, "bond_A": 2.113, "bader_charge_e": 2.71}, "Y": {"coordination": 6.5, "bond_A": 2.275, "bader_charge_e": 2.24}, "O": {"coordination": 3.1, "bond_A": 2.108, "bader_charge_e": -1.36}}, "mean_anion_shifts_from_fluorite_A": {"tetragonal_along_a": 0.351, "polar_along_c": 0.614, "antipolar_along_c": 0.615}}, "gap_eV": {"r²SCAN+rVV10": 3.94, "HSE06": 4.96}}}}, "easiest_uniform_route": {"r²SCAN+rVV10": "by the tetragonal structure", "r²SCAN": "by the tetragonal structure or with the layers changing roles (within 2 meV)", "LDA": "by the tetragonal structure", "HSE06": "with the layers changing roles", "note": "r²SCAN+rVV10 counts the second band with the layers changing roles. The other methods have only the first bands."}, "lowest_free_path_found": {"search": "PET-MAD relaxed 14 paths, towards 3 reversed states. The one that was kept, by its r²SCAN+rVV10 top, began as the route across the cation planes, taken by single rows of oxygen. It has 7 high summits in PET-MAD, of which r²SCAN+rVV10 refined 1. No path began from the second, lower band with the layers changing roles, which might have led to a lower one.", "barrier_meV_per_formula_unit": {"r²SCAN+rVV10": 47.8, "r²SCAN": 52.7, "PBEsol": 47.9, "LDA": 47.0}, "PET-MAD": {"deepest_well_on_the_way_under_both_polar_states_meV_per_formula_unit": 7}, "r²SCAN+rVV10": {"barrier_eV_per_cell": 1.53, "barrier_over_the_lowest_uniform_one": 0.69, "rows_of_oxygen_at_the_top": {"under a fifth of the way": 0, "on their way": 4, "over four fifths of the way": 4}}, "top": {"r²SCAN+rVV10": {"a_b_c_A": [5.242, 5.005, 5.07], "volume_per_cation_site_A3": 33.25, "by_element": {"La": {"coordination": 6.2, "bond_A": 2.399, "bader_charge_e": 2.12}, "Hf": {"coordination": 6.6, "bond_A": 2.128, "bader_charge_e": 2.72}, "Y": {"coordination": 6.2, "bond_A": 2.263, "bader_charge_e": 2.24}, "O": {"coordination": 3.3, "bond_A": 2.129, "bader_charge_e": -1.36}}, "mean_anion_shifts_from_fluorite_A": {"tetragonal_along_a": 0.329, "polar_along_c": 0.763, "antipolar_along_c": 0.759}}, "gap_eV": {"r²SCAN+rVV10": 4.13, "HSE06": 5.19}}}, "changes": {"from": "HfO2, stress-free", "the barrier to uniform reversal by the tetragonal structure, in meV per formula unit": {"r²SCAN+rVV10": -16.1, "r²SCAN": -18.8, "PBEsol": -16.7, "LDA": -15.1, "HSE06": -20.3, "methods_agree_on_the_sign": "yes"}, "the barrier to uniform reversal with the layers changing roles, in meV per formula unit": {"r²SCAN+rVV10": 1.0, "r²SCAN": 0.6, "PBEsol": -0.4, "LDA": -1.4, "HSE06": 0.8, "methods_agree_on_the_sign": "too close to tell"}, "the barrier to uniform reversal across the cation planes, in meV per formula unit": {"r²SCAN+rVV10": -13.4, "r²SCAN": -16.6, "PBEsol": -15.6, "LDA": -13.7, "HSE06": -18.8, "methods_agree_on_the_sign": "yes"}, "the barrier on the lowest free path found, in meV per formula unit": {"r²SCAN+rVV10": -13.1, "r²SCAN": -12.7, "PBEsol": -12.1, "LDA": -12.7, "methods_agree_on_the_sign": "yes"}, "the polarisation that reverses by the tetragonal structure, in μC/cm²": {"r²SCAN+rVV10": -5.2, "r²SCAN": -5.2, "PBEsol": -5.4, "LDA": -5.7, "methods_agree_on_the_sign": "yes"}, "the polarisation that reverses across the cation planes, in μC/cm²": {"r²SCAN+rVV10": -2.0, "r²SCAN": -1.7, "PBEsol": -1.3, "LDA": -1.4, "methods_agree_on_the_sign": "yes"}}, "r²SCAN+rVV10_structure_at_the_top_by_the_tetragonal_structure": {"cell_A": [[10.427, 0.0, 0.0], [0.0, 10.171, 0.0], [0.0, 0.0, 10.203]], "fractional_positions": {"La": "0.9894 0.9960 0.0157", "Hf": "0.0026 0.0033 0.5347; 0.0125 0.2415 0.2717; 0.0045 0.2652 0.7788; 0.9837 0.5166 0.0328; 0.9832 0.5010 0.5244; 0.0061 0.7499 0.2821; 0.0271 0.7228 0.7735; 0.2514 0.9991 0.2711; 0.2649 0.0122 0.7788; 0.2384 0.2537 0.0248; 0.2430 0.2518 0.5249; 0.2718 0.5088 0.7859; 0.2402 0.7437 0.0323; 0.2376 0.7414 0.5302; 0.4885 0.0109 0.0314; 0.4814 0.0037 0.5245; 0.5054 0.2399 0.2856; 0.5083 0.2556 0.7784; 0.4952 0.5084 0.0302; 0.4881 0.5099 0.5233; 0.5096 0.7423 0.2777; 0.5088 0.7519 0.7663; 0.7555 0.0031 0.2816; 0.7486 0.0296 0.7643; 0.7327 0.2455 0.0352; 0.7517 0.2446 0.5155; 0.7539 0.5019 0.2780; 0.7387 0.4988 0.7567; 0.7405 0.7496 0.0354; 0.7607 0.7658 0.5339", "Y": "0.2534 0.5043 0.2751", "O": "0.1429 0.1248 0.1440; 0.0979 0.0978 0.3826; 0.1570 0.0996 0.6296; 0.1122 0.1221 0.8747; 0.0780 0.3610 0.1161; 0.1584 0.3422 0.3724; 0.0758 0.3450 0.6116; 0.1695 0.3563 0.8630; 0.1270 0.6232 0.1462; 0.0971 0.6175 0.4068; 0.1414 0.6018 0.6528; 0.1277 0.6048 0.9024; 0.1039 0.8639 0.1553; 0.1670 0.8568 0.3886; 0.0896 0.8474 0.6310; 0.1555 0.8596 0.8804; 0.3884 0.1381 0.1599; 0.3513 0.1260 0.4097; 0.3978 0.1313 0.6610; 0.3575 0.1415 0.9080; 0.3377 0.3993 0.1080; 0.4105 0.3777 0.3909; 0.3354 0.3897 0.6313; 0.4217 0.4052 0.8730; 0.3898 0.6441 0.1452; 0.3617 0.6425 0.4059; 0.3924 0.6340 0.6532; 0.3687 0.6507 0.8985; 0.3312 0.9049 0.1042; 0.4171 0.8978 0.3603; 0.3431 0.8844 0.6234; 0.4326 0.9070 0.8618; 0.6355 0.1050 0.1507; 0.6067 0.1051 0.4000; 0.6407 0.1449 0.6454; 0.6027 0.1252 0.8980; 0.5787 0.3533 0.1339; 0.6629 0.3474 0.3769; 0.5910 0.3918 0.6492; 0.6641 0.3687 0.8872; 0.6391 0.6083 0.1404; 0.5968 0.5926 0.3787; 0.6399 0.6364 0.6326; 0.6221 0.6334 0.8874; 0.5801 0.8526 0.1192; 0.6631 0.8465 0.3781; 0.6036 0.8869 0.6400; 0.7214 0.8906 0.8976; 0.8736 0.1429 0.1600; 0.8580 0.1199 0.4082; 0.8994 0.1366 0.6519; 0.8519 0.1561 0.8919; 0.8269 0.4023 0.1080; 0.9090 0.3850 0.3680; 0.8321 0.3909 0.6167; 0.9166 0.4305 0.8558; 0.8845 0.6291 0.1701; 0.8428 0.6206 0.4174; 0.8897 0.6301 0.6615; 0.8999 0.6967 0.9266; 0.8402 0.8758 0.1534; 0.9070 0.8740 0.4036; 0.8530 0.8950 0.6542"}}, "notes_on_the_results": {"doubts": ["In LDA the band with the layers changing roles turns sharply at its highest image, which thus wasn't climbing when the band ended. So that barrier is only that image's height, and may be no saddle's."]}, "run_times": ["tighter r²SCAN+rVV10 relaxations of the phases in our DFT code, 15 runs (95 atoms): 70 to 148 s each on 8 vCPUs (AMD EPYC 9755, Intel Xeon Platinum 8488C).", "one route's r²SCAN+rVV10 relaxations and elastic bands in our DFT code, with starts and steps from PET-MAD, 5 runs (95 atoms): 776 to 1,540 s each on 8 vCPUs (AMD EPYC 9755, Intel Xeon 6975P-C).", "a search for paths with PET-MAD, and its r²SCAN+rVV10 saddles in our DFT code, 2 runs (95 atoms): 1,301 to 2,750 s each on 16 vCPUs (AMD EPYC 9755, Intel Xeon Platinum 8375C).", "r²SCAN+rVV10 single points in our DFT code, with a search for lower electronic states and Bader charges (95 atoms): 2,278 s on 8 vCPUs (AMD EPYC 9755).", "the phases, bands and saddle relaxed again in r²SCAN, in our DFT code, with steps from PET-MAD (95 atoms): 2,898 s on 8 vCPUs (AMD EPYC 9755).", "tighter r²SCAN relaxations of the phases in our DFT code (95 atoms): 463 s on 8 vCPUs (AMD EPYC 9755).", "r²SCAN single points in our DFT code, with a search for lower electronic states (95 atoms): 1,263 s on 8 vCPUs (AMD EPYC 9755).", "the phases, bands and saddle relaxed again in PBEsol, in our DFT code, with steps from PET-MAD (95 atoms): 2,270 s on 8 vCPUs (AMD EPYC 9755).", "tighter PBEsol relaxations of the phases in our DFT code (95 atoms): 252 s on 8 vCPUs (AMD EPYC 9755).", "PBEsol single points in our DFT code, with a search for lower electronic states (95 atoms): 281 s on 8 vCPUs (AMD EPYC 9755).", "the phases, bands and saddle relaxed again in LDA, in our DFT code, with steps from PET-MAD (95 atoms): 3,350 s on 8 vCPUs (AMD EPYC 9755).", "tighter LDA relaxations of the phases in our DFT code (95 atoms): 190 s on 8 vCPUs (AMD EPYC 9755).", "LDA single points in our DFT code, with a search for lower electronic states (95 atoms): 271 s on 8 vCPUs (AMD EPYC 9755).", "HSE06 single points in our DFT code, with a search for lower electronic states, 2 runs (95 atoms): 84 s each on one H100.", "r²SCAN+rVV10 single points in our DFT code, with a search for lower electronic states and Berry phases (95 atoms): 3,219 s on 8 vCPUs (Intel Xeon 6975P-C).", "r²SCAN single points in our DFT code, with a search for lower electronic states and Berry phases (95 atoms): 3,045 s on 8 vCPUs (AMD EPYC 9755).", "PBEsol single points in our DFT code, with a search for lower electronic states and Berry phases (95 atoms): 977 s on 8 vCPUs (AMD EPYC 9755).", "LDA single points in our DFT code, with a search for lower electronic states and Berry phases (95 atoms): 798 s on 8 vCPUs (AMD EPYC 9755).", "r²SCAN+rVV10 single points in our DFT code, with a search for lower electronic states, 3 runs (95 atoms): 234 to 455 s each on 8 vCPUs (AMD EPYC 9755, Intel Xeon 6975P-C)."]}